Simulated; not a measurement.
{"formula": "LaPdAuSn2", "space_group": "P2_1/m", "property": "relaxed structure and formation energy", "method": {"name": "r²SCAN", "program": "dft", "known_error": "On alloys and other crystals with few anions or none in our tests, it missed measured formation enthalpies by 0.05 eV per atom and volumes by 1.5% on average. Its competing phases and elements may have used any of our builds. Put on one zero, their energies agreed within 0.13 meV per atom in nine of ten, but about one magnetic run in fifty ended in another state."}, "notes": ["A learned potential took the relaxation's first steps, and DFT finished it. No distortion of lower symmetry was looked for, except any that an order of spins or orbitals brings, so the crystal may be unstable against one.", "The values with spin–orbit coupling rest on a further run, with no atom moved. All the others leave it out.", "The hull is built from a list of measured and predicted phases of these elements, in the same method. Most of those were relaxed by a learned potential and then loosely by DFT, which in a few left the potential's cell as it was.", "In our tests the cohesive energies of 22 transition metals missed by 0.4 eV per atom on average, and a compound carries its elements' errors in proportion.", "The states at the Fermi level are averaged over about 0.1 eV.", "A label such as Sn1 counts that element's sites, in the structure's order.", "The formation energy is relative to double hcp La, fcc Pd (ferromagnetic in r²SCAN, unlike the real metal; the moments lower that metal by about 10 meV per Pd atom), fcc Au and grey Sn.", "r²SCAN puts grey tin, the reference for Sn, about 0.1 eV per atom too far below white tin, the metal (against the real difference in Mehl et al., arXiv:2010.07168). So a metal's formation energy can be about 0.1 eV too high for each Sn atom, as our fit to measured intermetallics also finds, with a wide scatter. That changes its energy above the hull only where elemental Sn is a competing phase."], "structure": {"cell": {"a": 4.645, "b": 4.607, "c": 11.096, "beta": 91.4}, "sites": [["La", "2e", 0.2416, 0.25, 0.2334], ["Pd", "2e", 0.7878, 0.25, 0.0005], ["Au", "2e", 0.2302, 0.25, 0.6432], ["Sn", "2e", 0.2785, 0.25, 0.8834], ["Sn", "2e", 0.7347, 0.25, 0.5001]], "relaxed_in": "r²SCAN", "before_relaxation": {"source": "a calculated one from the Open Quantum Materials Database", "space_group": "P2_1/m", "cell": {"a": 4.663, "b": 4.639, "c": 11.115, "beta": 90.83}, "sites": [["La", "2e", 0.2425, 0.25, 0.2331], ["Pd", "2e", 0.777, 0.25, 0], ["Au", "2e", 0.2509, 0.25, 0.6437], ["Sn", "2e", 0.2715, 0.25, 0.8832], ["Sn", "2e", 0.7479, 0.25, 0.5006]]}}, "values": {"formation_energy_eV_per_atom": -0.758, "energy_above_hull_meV_per_atom": 34, "cohesive_energy_eV_per_atom": 4.35, "band_gap_eV": 0.0, "states_at_fermi_level_per_eV_per_atom": 0.44, "unenhanced_sommerfeld_coefficient_mJ_per_K2_per_mol_of_atoms": 1.03, "density_g_per_cm3": 9.51, "volume_Å3_per_atom": 23.74, "magnetic_order": "none", "formation_energy_with_spin_orbit_eV_per_atom": -0.766, "band_gap_with_spin_orbit_eV": 0.0, "states_at_fermi_level_with_spin_orbit_per_eV_per_atom": 0.43, "dimensions_of_bonding": 3, "is_polar": false, "nearest_neighbours_Å": {"Pd–Sn": 2.65, "Au–Sn": 2.67, "La–Pd": 3.3}, "neighbours": {"La": "4 Pd (1 at 3.30, 2 at 3.47 and 1 at 3.67 Å), 9 Sn at 3.48 to 3.89 Å and 4 Au (2 at 3.48 and 2 at 3.61 Å)", "Pd": "4 Sn (1 at 2.65, 2 at 2.66 and 1 at 2.67 Å), 2 Pd at 3.03 Å and 4 La (1 at 3.30, 2 at 3.47 and 1 at 3.67 Å) [2 more Pd at 3.53 Å]", "Au": "5 Sn at 2.67 to 2.86 Å and 4 La (2 at 3.48 and 2 at 3.61 Å)", "Sn1": "4 Pd (1 at 2.65, 2 at 2.66 and 1 at 2.67 Å), 1 Au at 2.67 Å and 4 La (2 at 3.48 and 2 at 3.56 Å) [1 more La at 3.89 Å]", "Sn2": "4 Au (1 at 2.76, 2 at 2.81 and 1 at 2.86 Å), 4 Sn (2 at 3.17 and 2 at 3.37 Å) and 4 La (1 at 3.70, 2 at 3.75 and 1 at 3.83 Å) [distorted cuboctahedron]"}, "lowest_mixture_of_other_formulas": [{"formula": "La2Pd3AuSn4", "space_group": "P-4m2", "share_of_atoms": 0.667, "formation_energy_eV_per_atom": -0.827, "structure_is_from": "Alexandria"}, {"formula": "LaAu2Sn2", "space_group": "P2_1/m", "share_of_atoms": 0.333, "formation_energy_eV_per_atom": -0.669, "structure_is_from": "our own calculations"}], "energy_above_that_mixture_meV_per_atom": 16}, "notes_on_the_results": {"notes": ["The crystal lies 34 meV per atom above another structure of this formula, one from OQMD in space group P2_1/m too but with its atoms arranged differently. That structure has a formation energy of −0.792 eV per atom and 23.4 Å³ per atom, and is listed with 10 atoms in its primitive cell. On its own mesh of k-points, that structure's gap is zero in r²SCAN.", "No lower state came from starting with parallel or opposed spins."]}, "run_times": {"relaxation_and_ground_state": ["The learned potential PET-MAD, first guess at the structure, which DFT may not use (10 atoms): 12 s on 4 vCPUs (AMD EPYC).", "r²SCAN single point, 3 runs (10 atoms): from 21 s (144 k-points, light settings) to 25 s (40 k-points, spin-polarised) on 4 vCPUs (Intel Xeon), summing to 70 s.", "r²SCAN single point, 9 runs: from 14 s (10 atoms, 144 k-points, spin-polarised, light settings) to 46 s (20 atoms, 72 k-points, spin-polarised, light settings) on 16 vCPUs (Intel Xeon), summing to 3.9 min.", "r²SCAN relaxation, 2 runs (10 atoms): 29 s (168 k-points, 7 steps) and 38 s (384 k-points, 6 steps) on 16 vCPUs (Intel Xeon).", "r²SCAN single point with band energies (10 atoms, 196 k-points, bands at 265 k-points): 32 s on 16 vCPUs (Intel Xeon).", "r²SCAN single point with density of states (10 atoms, 96 k-points, 768-point k-mesh for the density of states): 17 s on 16 vCPUs (Intel Xeon).", "r²SCAN+SOC single point with density of states (10 atoms, 96 k-points, 768-point k-mesh for the density of states): 90 s on 16 vCPUs (Intel Xeon).", "Together these used 2.0 vCPU-hours."]}}